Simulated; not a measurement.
{"formula": "Zr6IrAl2", "space_group": "P-62m", "property": "optical response and colour of a metal", "method": {"name": "r²SCAN", "program": "dft", "known_error": "In our tests on 21 metals, its reflectance near 633 nm missed the measured one by 4 percentage points in the median, but by 19 to 28 in copper, TiN and AuAl₂, and in an earlier test by 38 in VN."}, "notes": ["The spectrum is that of independent particles, without local fields or spin–orbit coupling. The free electrons' damping isn't calculated, but taken as 0.1 eV. The transitions between bands are smeared by 0.1 eV, and their lifetimes, which would smooth peaks and dips, are left out.", "A reflectance is a flat surface's at normal incidence, and the colour is that of its mirror reflection in daylight. They and ε are means over polarisations. The film is free-standing and has that mean ε, and the sunlight is AM1.5G. The sphere is far smaller than the wavelength, and a value for a range is a mean over photon energy. The dip is the lowest clear local minimum from 390 to 750 nm, and its place is only rough.", "The lowest plasmon is taken as the first energy at which ε₁ rises through zero with an ε₂ under 2, or under 5 if that zero is sharp. The strongest peak of energy loss can lie far higher. Over 8 eV ε₁ often grazes zero, so the plasmon can be many eV wide, and another zero could have counted. Its energy hasn't been tested against measurement."], "values": {"unscreened_plasma_energy_of_free_electrons_eV": 3.84, "least_unscreened_plasma_energy_over_polarisations_eV": 2.57, "polarisation_of_plasmon_and_onset": "along c", "lowest_plasmon_eV": 15.58, "interband_onset_eV": null, "reflectance_percent": {"450 nm": 55, "550 nm": 51, "633 nm": 54, "650 nm": 53}, "permittivity_at_633_nm": {"ε1": 2.9, "ε2": 22}, "dip_in_reflectance": {"wavelength_nm": 520, "reflectance_percent": 51}, "interband_ε2": {"0.5 eV": 56, "0.75 eV": 35, "1 eV": 25, "1.25 eV": 24, "1.5 eV": 23, "2 eV": 22, "3 eV": 14, "5 eV": 9.5}, "colour_CIELAB": {"L*": 77, "a*": 3, "b*": -2, "C*": 3}, "sunlight_absorbed_by_an_opaque_piece_percent": 43, "daylight_through_a_10_nm_film_percent": 23, "width_of_hyperbolic_range_eV": 0.0, "absorption_of_a_small_sphere_in_water_um2_per_um3": {"400 to 700 nm": 14, "700 to 1350 nm": 5.4}, "mean_interband_ε2_from_800_to_2500_nm": 31}, "structure": {"cell": {"a": 8.002, "c": 3.387}, "sites": [["Zr", "3f", 0.4009, 0, 0], ["Zr", "3g", 0.7401, 0, 0.5], ["Ir", "1a", 0, 0, 0], ["Al", "2d", "1/3", "2/3", 0.5]], "relaxed_in": "r²SCAN", "starting_structure": "a guess, made by putting other elements into another crystal's structure, and relaxing or resizing it with learned potentials"}, "ground_state": {"method": "r²SCAN", "program": "dft", "energy_above_hull_meV_per_atom": 20, "magnetic_order": "none"}, "notes_on_the_results": {"notes": ["The free electrons' plasma energy is 3.84 eV (2.6 across c and 5.6 along c). The plasmon is given for light polarised along c, where the crystal conducts best. That polarisation's ε₁ first rises through zero at 3.38 eV, but with an ε₂ of 9.6 that is too damped to count as a plasmon. The lowest zero that is sharp, or has little loss, is the plasmon at 15.58 eV.", "For light polarised along c, the ε₂ of the transitions between bands is already over 1 at 0.3 eV, the lowest energy that is looked at, so no onset is given. A clear window, in which it stays under 1 just above the plasmon, is looked for only where the plasmon lies under 5 eV.", "At 633 nm, by axis, ε is 4.5 + 23i across c and −0.38 + 21i along c.", "The absorption of a small sphere of it in water has no strong, clear peak between 0.5 and 5 eV, but rises to 56 μm² per μm³ by 5 eV. The sphere's plasmon needs ε₁ near −3.5 and a small ε₂.", "From 0.74 eV to 2.76 eV, ε₁ is negative for one polarisation and positive for another, and that is the widest of several such stretches. But to count as hyperbolic it has to be larger in size than ε₂ in both, and no such range is 0.05 eV wide. Within that stretch it comes nearest at 1.36 eV, where ε is 7.6 + 25i across c and −8.5 + 21i along c."]}, "run_times": {"this_property": ["r²SCAN single point with independent-particle optics (9 atoms, 468 k-points, 140 bands, k·p interpolation between the k-points): 88 s on 4 vCPUs (AMD EPYC)."]}}